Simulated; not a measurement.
{"formula": "Ta2O5", "space_group": "Pmma", "property": "elastic stiffness", "method": {"name": "r²SCAN, from the stresses under small strains with the atoms relaxed, at 0 K", "program": "dft", "known_error": "In our tests of r²SCAN on semiconductors and insulators without moments, the bulk modulus was typically 6% from the measured one (167 crystals), and the shear modulus 4%, mostly too high (57)."}, "notes": ["The values leave out spin–orbit coupling.", "The remaining notes are on the crystal's structure and ground state.", "The gap in r²SCAN is typically 20 to 30% too narrow, by our tests."], "caution": "Some of these results are doubtful; see the notes after them.", "structure": {"cell": {"a": 7.337, "b": 3.841, "c": 6.178}, "sites": [["Ta", "2a", 0, 0, 0], ["Ta", "2e", 0.25, 0, 0.4677], ["O", "2b", 0, 0.5, 0], ["O", "2e", 0.25, 0, 0.1238], ["O", "2f", 0.25, 0.5, 0.4335], ["O", "4i", 0.0644, 0, 0.6871]], "relaxed_in": "r²SCAN", "starting_structure": "a calculated one from the Materials Project"}, "values": {"bulk_modulus_GPa": null, "shear_modulus_GPa": null, "young_modulus_GPa": null, "poisson_ratio": null, "elastically_stable": null, "elastic_constants_GPa": null, "density_g_per_cm3": 8.43}, "measured": ["Measured on Ta2O5 (α, tetragonal): density 8.53 g/cm³ (X-ray).", "Measured on Ta2O5 (phase not stated): density 8.2 g/cm³ (printed as specific gravity).", "Measured on Ta2O5 (orthorhombic): density 8.02 g/cm³ (theoretical density)."], "ground_state": {"method": "r²SCAN", "program": "dft", "energy_above_hull_meV_per_atom": 43, "magnetic_order": "none"}, "notes_on_the_results": {"notes": ["Two cells with opposite strains lie on average 0.29 meV per atom lower than they would if their stress were linear in the strain, so the stresses give no reliable elastic constants. That happens where the structure is a shallow saddle at 0 K, so that a small strain of either sign tips its atoms off their places.", "A linear fit to the stresses all the same gives, in GPa, C₁₁ = 295, C₁₂ = 46.0, C₁₃ = 177, C₂₂ = 757, C₂₃ = 80.9, C₃₃ = 463, C₄₄ = 76.9, C₅₅ = −61.2, C₆₆ = 62.7 (atoms relaxed under strains of about 1%, x along a and y in the plane of a and b). By those the crystal would be mechanically unstable. These numbers may be far off, and don't count as results.", "The remaining notes are on the crystal's structure and ground state.", "The crystal lies 43 meV per atom above another structure of this formula, one built by analogy with a form of Nb₂O₅, in space group C2/c.", "Another structure of this formula, one from the Materials Project in space group C2/m, lies 29 meV per atom below the crystal."]}, "run_times": {"this_property": ["r²SCAN relaxation in a fixed cell for the elastic constants, 7 runs (14 atoms, 108 k-points): from 7 s (3 steps) to 11 s (5 steps) on 16 vCPUs (AMD EPYC), summing to 67 s."]}}